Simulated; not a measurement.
{"formula": "CuF2", "space_group": "P2_1/c", "property": "infrared spectrum", "method": {"name": "PBEsol+U (U = 7 eV on Cu), from the harmonic vibrations at Γ and the Born charges", "program": "dft", "known_error": "In our tests of r²SCAN on 200 measured infrared and Raman lines of 41 crystals, half of the frequencies were within 1.6% and nine in ten within 7%, soft ones worst, but no intensity was compared with a measurement; none of those tests was in PBEsol+U."}, "notes": ["By symmetry, the optical modes are 3Ag + 3Bg, seen in Raman spectra alone; and 5Au + 4Bu, seen in infrared spectra alone.", "The lines are at their harmonic, transverse frequencies. Stability away from Γ wasn't calculated. Only some are described one by one, mostly the strongest. Intensities are areas, averaged over directions and for a mole of the formula as it's written. A relative one has the largest as 100, and is null where symmetry forbids the line. Brackets give the direction of the field that is absorbed. Only the main shares of the kinetic energy are given. A line with no motion named may still stretch bonds.", "The remaining notes are on the crystal's structure and ground state.", "r²SCAN can choose the wrong magnetic order, or give one to a crystal that really has none."], "caution": "The crystal's structure or ground state is in some doubt; see the notes after the results.", "values": {"infrared_active_lines": 9, "strongest_line_cm-1": 475, "its_intensity_km_per_mol": 230, "total_intensity_km_per_mol": 665, "highest_polar_longitudinal_frequency_cm-1": 584, "lines": [{"frequency_cm-1": 63, "symmetry": "Ag", "relative_intensity": null, "raman_active": true, "kinetic_energy": "F 100%"}, {"frequency_cm-1": 127, "symmetry": "Au (∥ b)", "relative_intensity": 5, "raman_active": false, "kinetic_energy": "Cu 89%"}, {"frequency_cm-1": 176, "symmetry": "Bu (⊥ b)", "relative_intensity": 30, "raman_active": false, "kinetic_energy": "Cu 54%, F 46%"}, {"frequency_cm-1": 209, "symmetry": "Au (∥ b)", "relative_intensity": 13, "raman_active": false, "kinetic_energy": "F 73%, Cu 27%"}, {"frequency_cm-1": 231, "symmetry": "Bu (⊥ b)", "relative_intensity": 12, "raman_active": false, "kinetic_energy": "F 63%, Cu 37%"}, {"frequency_cm-1": 355, "symmetry": "Bu (⊥ b)", "relative_intensity": 45, "raman_active": false, "kinetic_energy": "Cu 61%, F 39%", "motion": "stretches Cu–F"}, {"frequency_cm-1": 360, "symmetry": "Au (∥ b)", "relative_intensity": 12, "raman_active": false, "kinetic_energy": "F 50%, Cu 50%", "motion": "stretches Cu–F"}, {"frequency_cm-1": 475, "symmetry": "Bu (⊥ b)", "relative_intensity": 100, "raman_active": false, "kinetic_energy": "F 78%, Cu 22%", "motion": "stretches Cu–F"}, {"frequency_cm-1": 485, "symmetry": "Au (∥ b)", "relative_intensity": 71, "raman_active": false, "kinetic_energy": "F 80%, Cu 20%", "motion": "stretches Cu–F"}, {"frequency_cm-1": 546, "symmetry": "Bg", "relative_intensity": null, "raman_active": true, "kinetic_energy": "F 100%", "motion": "stretches Cu–F"}], "all_absorbing_lines_cm-1": [127, 176, 209, 228, 231, 355, 360, 475, 485], "their_relative_intensities": [5, 30, 13, 2, 12, 45, 12, 100, 71]}, "structure": {"cell": {"a": 3.331, "b": 4.528, "c": 5.303, "beta": 120.58}, "sites": [["Cu", "2a", 0, 0, 0], ["F", "4e", 0.2483, 0.1993, 0.7904]], "relaxed_in": "r²SCAN", "starting_structure": "a measured one from the Crystallography Open Database"}, "ground_state": {"method": "r²SCAN", "program": "dft", "energy_above_hull_meV_per_atom": 0, "magnetic_order": "antiferromagnetic"}, "notes_on_the_results": {"notes": ["Perturbation theory here doesn't take r²SCAN with spin, so the crystal was relaxed again in PBEsol+U, with a U of 7 eV on Cu. These results are for that crystal, and the structure that is given is the one from which it began. The new cell is 0.3% smaller, and its gap on the k-mesh is 3.19 eV.", "The Born charges, as means over directions and each element's atoms, are 2.20 for Cu and −1.10 for F.", "The remaining notes are on the crystal's structure and ground state.", "Only estimates put some other structures of this formula higher, so one may still be lower. They rest partly on a stored DFT result in the DFT code's r²SCAN, and partly on a structure that a learned potential relaxed, and DFT didn't.", "Without a U, the gap in r²SCAN of a compound with moments on an open d shell can be several times too narrow."]}, "run_times": {"this_property": ["PBEsol+U single point, 5 runs (12 atoms, spin-polarised): from 4 s (36 k-points, light settings) to 46 s (294 k-points) on 4 vCPUs (AMD EPYC), summing to 86 s.", "PBEsol+U search for the lowest filling of the orbitals, 2 runs (12 atoms, 24 k-points, spin-polarised, light settings): 3 to 7 s each on 4 vCPUs (AMD EPYC).", "PBEsol+U relaxation (12 atoms, 72 k-points, spin-polarised, 10 steps): 28 s on 16 vCPUs (AMD EPYC).", "PBEsol+U single point with band energies, 2 runs (12 atoms, 294 k-points, spin-polarised): 12 s (bands at 153 k-points) and 18 s (bands at 34 k-points) on 16 vCPUs.", "PBEsol+U DFPT Γ-point phonons, permittivity and Born charges with their ground state (12 atoms, 72 k-points, spin-polarised): 7.0 min on 16 vCPUs (AMD EPYC).", "Together these used 2.2 vCPU-hours."]}}